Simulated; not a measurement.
{"material": "amorphous SiO₂/largely crystalline HfO₂ with an oxide layer of 75% Gd and 25% Be", "family": "dipole layers between amorphous silica and largely crystalline hafnia", "design": {"dopant": "Be", "codopant": "Gd", "share": 75}, "added_cations_1e14_per_cm2": {"Be": 1.81, "Gd": 5.44}, "method": "Learned potentials made this structure. NEP89 quenched the two films, and PET-MAD relaxed them, and then, with every mass set to 25 u, melted the middle of the stack at 5000 K, held it at 3200 K for 4.5 ps, cooled it to 1400 K in 9 ps and then to 100 K, and relaxed it. r²SCAN in VASP at 420 eV (PAW, Γ point, dipole correction) then relaxed it for up to 12 steps, towards 0.12 eV/Å. Atoms tagged 0 stayed where the potentials put them, and those tagged 2 moved as one body. A threshold shift is the vacuum step of a blank, which is the same stack with a layer of HfO₂, less this stack's. The learned potential is poor for open 4f shells, so it melted Y in place of Gd, and only the DFT relaxation tells the two apart. There Gd is trivalent, with its 4f electrons held in the core, so their levels are left out of the gap. Our DFT code has no PAW file of Eu, Gd or Yb with 4f in the core, so VASP calculated these cells. The undoped ones are our DFT code's.", "check_against_measurements": "This method missed its check: for six elements, differences between mean shifts were 0.32 V off, where 0.25 was allowed and predicting no change gives 0.44. That supports a large change's direction, and not its size. The other quantities are unchecked. No measured shift was compared for Be. Measured with Gd alone, in other stacks: about −0.35 V from a cap of unknown dose, though +0.11 V without the gate's silicon overlayer (Caraveo-Frescas et al., Applied Physics Letters, 2012).", "limits": "There is no silicon channel, gate metal or fixed charge, and the layer was put at the interface by hand. The potentials have no explicit long-range electrostatics. PET-MAD's energies favour large dipoles more than r²SCAN's do, so it probably exaggerates differences between layers. The slab's free faces can set its gap. The melt's height is fixed by an assumed volume for each oxide, which the added thickness mostly repeats.", "note": "This is one small glass. Its step scatters from glass to glass by 0.6 to 1.2 V, depending on the layer, so only the mean of many is a prediction. A state's shares are of its weight inside VASP's PAW spheres, and another division would give other shares.", "zero_of_the_shifts": "The blank only adds HfO₂ to HfO₂, which should shift nothing, yet its vacuum step lies 0.26 ± 0.05 V from that of the stack with no layer, for an unknown cause. So the zero of these shifts is unsure by about that much, and those from the blank were mostly more negative than the measured ones.", "threshold_shift_of_all_cells_V": {"mean": -0.339, "standard_error": 0.062, "cells": 125, "mean_from_the_stack_with_no_layer": -0.072}, "r2SCAN": {"vacuum_step_hafnia_less_silica_eV": -2.354, "slab_gap_eV": 3.538, "highest_filled_state_shares": {"Si": 0.01, "O": 0.96, "Hf": 0.0, "Gd": 0.03, "Be": 0.0}, "lowest_empty_state_shares": {"Si": 0.0, "O": 0.15, "Hf": 0.85, "Gd": 0.0, "Be": 0.0}, "threshold_shift_V": 0.874, "largest_force_left_eV_per_angstrom": 0.216, "dopants": {"Be": {"effective_coordination_number": 2.96, "oxygen_bond_angstrom": 1.539, "share_of_its_oxygens_on_Si": 0.33, "share_of_its_oxygens_on_Hf": 0.5}, "Gd": {"effective_coordination_number": 4.45, "oxygen_bond_angstrom": 2.245, "share_of_its_oxygens_on_Si": 0.59, "share_of_its_oxygens_on_Hf": 0.41}}, "Si_O_Si_bridges": 41, "oxygens_on_one_Si": 14, "O_O_bonds": 0}, "structure_from_the_learned_potentials": {"cell_angstrom": [10.5, 10.5, 29.0], "elements": "Si O Si O O O O O O Si O O Si O O O Si O O O Si O O O Si O O O O O Si O Si Si Si Si Si Si O O O O O Si Si O O O Si O O Si O Si Si O O Si O Si O O O O Si O O O O O Si O O Hf O O O O O O O O Hf Hf O Hf O O Hf O O O O O O O O O Hf Hf Hf Hf Hf Hf Hf O Hf O O O O O Hf Hf Hf Hf O O O Hf O O O Hf O O O Hf O O O O O Hf Hf O O O O Hf O Hf O O O O Gd Gd Gd O O Be O O O O O Gd O O Be Gd Gd", "tags": "0010100110000100011111110000010100001110001101101101011001100100011011102112212211121121212121122212121112211112112122112222112222121221121212211111111111111111111", "positions_angstrom": [[4.132, 8.754, 6.017], [2.688, 8.373, 5.316], [9.383, 9.992, 13.171], [7.721, 10.191, 6.379], [8.871, 0.133, 14.567], [3.812, 10.216, 6.625], [1.936, 1.716, 6.136], [4.17, 3.189, 10.263], [5.605, 7.585, 10.668], [5.612, 3.394, 6.729], [0.353, 2.418, 8.226], [10.269, 0.332, 6.732], [8.254, 7.881, 8.553], [9.308, 2.792, 10.415], [8.756, 3.938, 7.988], [3.432, 5.638, 8.436], [9.342, 2.672, 8.819], [2.093, 1.894, 10.907], [3.522, 6.371, 11.831], [6.611, 2.307, 10.638], [4.094, 7.784, 11.195], [6.307, 4.989, 10.413], [8.079, 2.878, 12.925], [1.519, 6.26, 10.193], [0.407, 1.832, 6.687], [3.043, 1.366, 8.405], [9.001, 9.326, 8.536], [4.945, 4.82, 6.306], [0.233, 7.231, 5.637], [0.512, 9.928, 13.393], [9.237, 6.753, 6.076], [3.886, 8.946, 12.249], [8.638, 3.799, 6.361], [2.546, 6.866, 9.061], [3.883, 5.871, 6.881], [1.753, 7.31, 6.163], [1.932, 5.941, 11.762], [0.58, 3.279, 16.28], [4.39, 0.555, 10.486], [9.83, 2.774, 5.86], [2.514, 5.866, 5.985], [5.71, 3.415, 8.334], [1.732, 4.357, 12.009], [1.62, 2.757, 12.189], [7.04, 8.724, 6.16], [7.969, 7.165, 9.962], [0.105, 2.353, 12.565], [8.46, 1.379, 8.341], [5.76, 3.483, 9.963], [8.837, 0.507, 11.921], [4.424, 7.41, 6.906], [6.77, 6.479, 10.857], [5.634, 8.903, 5.355], [7.377, 7.975, 13.324], [9.12, 2.186, 11.928], [9.16, 6.843, 7.699], [8.917, 5.226, 5.648], [3.441, 1.732, 9.975], [8.96, 8.411, 13.072], [3.354, 1.25, 6.837], [6.888, 8.104, 7.681], [1.174, 6.783, 12.938], [7.098, 3.296, 6.064], [4.581, 2.198, 6.325], [8.854, 0.055, 7.491], [2.437, 2.409, 13.552], [4.13, 2.691, 15.452], [1.863, 7.658, 7.783], [7.178, 6.58, 12.427], [3.316, 8.063, 9.8], [2.93, 1.787, 14.946], [8.114, 7.74, 5.413], [9.203, 1.554, 23.63], [6.914, 1.348, 18.102], [8.114, 5.069, 19.983], [6.394, 1.552, 23.68], [9.204, 5.056, 23.628], [8.123, 8.556, 20.022], [1.464, 3.303, 21.869], [3.96, 8.553, 23.631], [6.683, 5.165, 16.035], [0.22, 3.239, 17.891], [1.465, 8.575, 18.015], [10.498, 10.301, 23.257], [2.686, 3.308, 18.277], [4.254, 3.416, 19.529], [3.954, 1.559, 23.626], [5.425, 5.123, 19.754], [7.832, 1.554, 22.157], [5.354, 1.697, 19.378], [3.995, 6.802, 21.671], [5.536, 6.95, 17.852], [9.21, 8.555, 23.631], [9.892, 2.642, 15.471], [2.939, 6.646, 17.884], [3.951, 5.057, 23.632], [6.393, 5.052, 23.681], [3.989, 3.31, 21.671], [6.819, 5.102, 18.204], [5.248, 6.803, 23.257], [6.829, 8.536, 18.431], [2.583, 5.054, 22.155], [9.351, 3.3, 19.578], [9.486, 6.786, 19.525], [4.201, 6.851, 19.556], [6.714, 3.304, 21.868], [0.001, 6.803, 23.253], [0.148, 1.585, 19.827], [8.108, 1.51, 19.948], [7.921, 3.331, 18.118], [6.562, 2.086, 16.285], [9.24, 3.302, 21.674], [1.569, 5.097, 18.381], [1.664, 1.514, 18.483], [7.831, 5.054, 22.157], [4.238, 10.267, 19.511], [9.243, 10.302, 21.673], [1.145, 5.054, 23.678], [0.372, 6.727, 17.942], [9.504, 10.332, 19.542], [1.144, 1.552, 23.684], [6.4, 8.555, 23.683], [6.718, 10.302, 21.865], [5.244, 3.304, 23.255], [1.307, 4.715, 16.148], [5.42, 8.528, 19.881], [6.719, 6.805, 21.87], [5.251, 10.302, 23.255], [1.468, 10.304, 21.869], [3.994, 10.3, 21.674], [0.108, 4.994, 19.77], [9.244, 6.805, 21.671], [2.927, 1.484, 20.058], [2.587, 8.555, 22.157], [2.58, 1.554, 22.158], [2.808, 10.311, 18.076], [2.858, 5.156, 20.016], [1.47, 6.805, 21.863], [0.907, 8.575, 16.039], [10.494, 3.302, 23.257], [0.118, 8.595, 19.568], [7.836, 8.554, 22.158], [1.151, 8.552, 23.68], [2.863, 8.495, 19.886], [5.641, 10.154, 17.964], [2.808, 0.196, 14.935], [2.48, 8.826, 13.776], [0.236, 0.188, 15.523], [4.436, 6.091, 16.087], [8.067, 6.83, 18.062], [5.136, 3.9, 17.626], [7.703, 6.197, 15.382], [8.153, 10.202, 18.011], [6.578, 9.264, 12.826], [7.092, 7.494, 14.858], [0.325, 10.487, 17.843], [1.692, 2.029, 16.173], [0.503, 6.545, 15.033], [9.062, 5.523, 15.101], [3.03, 7.079, 15.014], [5.244, 2.877, 16.427], [6.24, 0.307, 11.372], [7.974, 3.45, 14.953]]}, "structure_after_r2SCAN": {"cell_angstrom": [10.5, 10.5, 29.0], "elements": "Si O Si O O O O O O Si O O Si O O O Si O O O Si O O O Si O O O O O Si O Si Si Si Si Si Si O O O O O Si Si O O O Si O O Si O Si Si O O Si O Si O O O O Si O O O O O Si O O Hf O O O O O O O O Hf Hf O Hf O O Hf O O O O O O O O O Hf Hf Hf Hf Hf Hf Hf O Hf O O O O O Hf Hf Hf Hf O O O Hf O O O Hf O O O Hf O O O O O Hf Hf O O O O Hf O Hf O O O O Gd Gd Gd O O Be O O O O O Gd O O Be Gd Gd", "tags": "0010100110000100011111110000010100001110001101101101011001100100011011102112212211121121212121122212121112211112112122112222112222121221121212211111111111111111111", "positions_angstrom": [[4.132, 8.754, 6.017], [2.688, 8.373, 5.316], [9.495, 10.073, 13.174], [7.721, 10.191, 6.379], [9.085, 0.303, 14.564], [3.812, 10.216, 6.625], [1.936, 1.716, 6.136], [4.183, 3.247, 10.256], [5.715, 7.506, 10.541], [5.612, 3.394, 6.729], [0.353, 2.418, 8.226], [10.269, 0.332, 6.732], [8.254, 7.881, 8.553], [9.345, 2.806, 10.409], [8.756, 3.938, 7.988], [3.432, 5.638, 8.436], [9.342, 2.672, 8.819], [2.037, 2.075, 10.849], [3.598, 6.374, 11.74], [6.6, 2.214, 10.571], [4.22, 7.746, 11.074], [6.414, 4.922, 10.46], [8.141, 2.945, 12.848], [1.505, 6.345, 10.198], [0.407, 1.832, 6.687], [3.043, 1.366, 8.405], [9.001, 9.326, 8.536], [4.945, 4.82, 6.306], [0.233, 7.231, 5.637], [0.632, 9.984, 13.3], [9.237, 6.753, 6.076], [4.173, 8.978, 12.065], [8.638, 3.799, 6.361], [2.546, 6.866, 9.061], [3.883, 5.871, 6.881], [1.753, 7.31, 6.163], [1.974, 6.05, 11.741], [1.008, 3.483, 16.155], [4.249, 0.63, 10.575], [9.83, 2.774, 5.86], [2.514, 5.866, 5.985], [5.71, 3.415, 8.334], [1.637, 4.506, 12.031], [1.636, 2.9, 12.171], [7.04, 8.724, 6.16], [8.071, 7.139, 9.969], [0.165, 2.388, 12.593], [8.46, 1.379, 8.341], [5.788, 3.454, 9.955], [8.933, 0.527, 11.907], [4.424, 7.41, 6.906], [6.881, 6.426, 10.836], [5.634, 8.903, 5.355], [7.453, 8.047, 13.292], [9.188, 2.196, 11.908], [9.16, 6.843, 7.699], [8.917, 5.226, 5.648], [3.39, 1.822, 9.957], [9.034, 8.492, 13.166], [3.354, 1.25, 6.837], [6.888, 8.104, 7.681], [1.351, 7.0, 12.899], [7.098, 3.296, 6.064], [4.581, 2.198, 6.325], [8.854, 0.055, 7.491], [2.588, 2.662, 13.482], [4.53, 2.826, 15.255], [1.863, 7.658, 7.783], [7.255, 6.645, 12.415], [3.39, 8.059, 9.733], [3.266, 1.999, 14.784], [8.114, 7.74, 5.413], [9.694, 1.788, 23.428], [7.336, 1.568, 17.97], [8.576, 5.295, 19.796], [6.884, 1.786, 23.478], [9.694, 5.291, 23.426], [8.59, 8.781, 19.842], [1.954, 3.537, 21.667], [4.45, 8.787, 23.429], [7.053, 5.256, 15.954], [0.641, 3.441, 17.751], [1.916, 8.817, 17.859], [10.989, 10.535, 23.055], [3.091, 3.545, 18.131], [4.682, 3.634, 19.343], [4.445, 1.793, 23.424], [5.863, 5.346, 19.588], [8.322, 1.788, 21.955], [5.802, 1.909, 19.248], [4.486, 7.036, 21.47], [5.986, 7.183, 17.717], [9.7, 8.789, 23.429], [10.323, 2.852, 15.335], [3.368, 6.933, 17.725], [4.442, 5.291, 23.43], [6.884, 5.286, 23.48], [4.479, 3.544, 21.469], [7.231, 5.29, 18.062], [5.739, 7.037, 23.055], [7.279, 8.767, 18.286], [3.073, 5.289, 21.953], [9.812, 3.529, 19.391], [9.935, 7.007, 19.316], [4.655, 7.086, 19.371], [7.205, 3.538, 21.666], [0.491, 7.038, 23.051], [0.601, 1.819, 19.681], [8.573, 1.741, 19.773], [8.362, 3.542, 17.955], [6.927, 2.257, 16.17], [9.731, 3.536, 21.472], [2.037, 5.352, 18.201], [2.094, 1.739, 18.331], [8.321, 5.288, 21.955], [4.688, 10.495, 19.33], [9.734, 10.536, 21.471], [1.635, 5.288, 23.476], [0.805, 6.952, 17.736], [9.96, 10.566, 19.359], [1.634, 1.786, 23.482], [6.891, 8.789, 23.481], [7.208, 10.537, 21.663], [5.734, 3.538, 23.053], [1.701, 4.927, 16.014], [5.875, 8.756, 19.719], [7.21, 7.039, 21.668], [5.742, 10.536, 23.053], [1.958, 10.538, 21.667], [4.484, 10.534, 21.472], [0.566, 5.236, 19.564], [9.734, 7.039, 21.469], [3.39, 1.714, 19.874], [3.077, 8.789, 21.955], [3.07, 1.788, 21.956], [3.251, 10.538, 17.909], [3.319, 5.402, 19.825], [1.96, 7.039, 21.661], [1.301, 8.845, 15.934], [10.985, 3.536, 23.055], [0.558, 8.808, 19.376], [8.326, 8.788, 21.956], [1.641, 8.786, 23.478], [3.329, 8.738, 19.727], [6.086, 10.369, 17.822], [3.112, 0.414, 14.688], [2.715, 9.013, 13.594], [0.554, 0.432, 15.375], [5.022, 6.57, 15.759], [8.493, 7.042, 17.884], [5.56, 4.037, 17.513], [7.984, 6.316, 15.298], [8.592, 10.436, 17.856], [6.654, 9.34, 12.866], [7.095, 7.514, 14.825], [0.77, 10.725, 17.723], [2.117, 2.238, 16.075], [0.786, 6.791, 15.033], [9.352, 5.762, 15.008], [3.349, 7.355, 14.85], [5.615, 3.067, 16.264], [6.163, 0.18, 11.22], [8.331, 3.56, 14.862]]}, "run_times": ["melt and quench of 2 cells with the learned potential PET-MAD, 64 runs (163 atoms): 2,070 to 7,181 s each on 4 vCPUs (AMD EPYC, Intel Xeon).", "r²SCAN relaxation in VASP, 127 runs (163 atoms): 736 to 7,932 s each on 16 vCPUs (AMD EPYC, Intel Xeon).", "HSE06 single point in VASP, 4 runs (163 atoms): 1,262 to 3,246 s each on 16 vCPUs (AMD EPYC)."]}